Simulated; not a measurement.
{"formula": "K2Pu3O8(TeO3)2", "space_group": "P-1", "property": "electric field gradients and quadrupole couplings", "method": {"name": "r²SCAN+U (U = 1 eV on Pu)", "program": "dft", "known_error": "In our tests on 74 crystals, none a known magnet or with a U, 83 quadrupole couplings lay typically 10% from the measured ones, but small ones can be far off, and in four salts with nearly degenerate d orbitals Fe's Mössbauer splittings were mostly 1.6 to 3 times too large."}, "notes": ["The gradients are for atoms at rest. Vzz is the tensor's principal value of largest size. A coupling is the size of eQVzz/h, for the isotope's tabulated quadrupole moment Q (Stone, IAEA, INDC(NDS)-0833, 2021). A site's number counts its element's sites in the structure's order.", "Spin–orbit coupling is left out, which can move the gradients at and beside Pu and Te. In our tests it moved some heavy elements' by next to nothing, and Bi's in Bi₂Se₃ by over half.", "The gradients are those of the magnetic state, whose order, uneven filling of the orbitals or slight distortion can give a site a gradient or an asymmetry that the structure's symmetry forbids. Where it makes a site's atoms differ, the largest is given. An NQR line leaves out the hyperfine field of that order, which would split it.", "The remaining notes are on the crystal's structure and ground state.", "With spin–orbit coupling a gap in r²SCAN+U is usually too narrow, so it needn't be nearer the real one than the gap without.", "r²SCAN+U can choose the wrong magnetic order, or give one to a crystal that really has none."], "caution": "Some of these results are doubtful; see the notes after them.", "structure": {"cell": {"a": 6.973, "b": 6.752, "c": 8.081, "alpha": 102.43, "beta": 100.72, "gamma": 100.78}, "sites": [["K", "2i", 0.2895, 0.6041, 0.1687], ["Pu", "1a", 0, 0, 0], ["Pu", "2i", 0.3995, 0.8305, 0.771], ["Te", "2i", 0.1505, 0.3109, 0.4709], ["O", "2i", 0.038, 0.2219, 0.9123], ["O", "2i", 0.0379, 0.778, 0.7458], ["O", "2i", 0.1987, 0.5995, 0.4916], ["O", "2i", 0.3166, 0.9895, 0.0259], ["O", "2i", 0.3566, 0.2652, 0.3615], ["O", "2i", 0.3965, 0.0505, 0.6854], ["O", "2i", 0.3957, 0.6044, 0.8512]], "relaxed_in": "r²SCAN+U (U = 1 eV on Pu)", "starting_structure": "a guess, made by putting other elements into another crystal's structure, and relaxing or resizing it with learned potentials"}, "values": {"sites": {"K": {"Vzz_1e21_V_per_m2": -0.95, "asymmetry": 0.71, "Vzz_axis": "towards a neighbouring O", "isotope": "39K", "quadrupole_coupling_size_MHz": 1.39, "highest_NQR_line_MHz": 0.751}, "Pu1": {"Vzz_1e21_V_per_m2": null}, "Pu2": {"Vzz_1e21_V_per_m2": null}, "Te": {"Vzz_1e21_V_per_m2": -46.7, "asymmetry": 0.23}, "O1": {"Vzz_1e21_V_per_m2": 4.51, "asymmetry": 0.46, "isotope": "17O", "quadrupole_coupling_size_MHz": 2.79, "highest_NQR_line_MHz": 0.806}, "O2": {"Vzz_1e21_V_per_m2": 10.1, "asymmetry": 0.24, "isotope": "17O", "quadrupole_coupling_size_MHz": 6.24, "highest_NQR_line_MHz": 1.85}, "O3": {"Vzz_1e21_V_per_m2": 10.2, "asymmetry": 0.37, "isotope": "17O", "quadrupole_coupling_size_MHz": 6.29, "highest_NQR_line_MHz": 1.84}, "O4": {"Vzz_1e21_V_per_m2": -4.46, "asymmetry": 0.39, "isotope": "17O", "quadrupole_coupling_size_MHz": 2.76, "highest_NQR_line_MHz": 0.806}, "O5": {"Vzz_1e21_V_per_m2": 11.1, "asymmetry": 0.28, "isotope": "17O", "quadrupole_coupling_size_MHz": 6.84, "highest_NQR_line_MHz": 2.02}, "O6": {"Vzz_1e21_V_per_m2": 4.36, "asymmetry": 0.08, "isotope": "17O", "quadrupole_coupling_size_MHz": 2.7, "highest_NQR_line_MHz": 0.809}, "O7": {"Vzz_1e21_V_per_m2": 3.98, "asymmetry": 0.21, "isotope": "17O", "quadrupole_coupling_size_MHz": 2.46, "highest_NQR_line_MHz": 0.733}}}, "ground_state": {"method": "r²SCAN+U", "program": "dft", "energy_above_hull_meV_per_atom": 75, "magnetic_order": "ferromagnetic", "kind_of_order_is_decided_in_this_method": false}, "notes_on_the_results": {"notes": ["In 10²¹ V/m², Vzz comes out as +126 (asymmetry 0.95) at Pu1 and +136 (asymmetry 0.02) at Pu2. That isn't given as a value, since the f shell may be partly filled, and this calculation can't be relied on for which of its orbitals are filled.", "Where the asymmetry is near 1, Vzz's sign and axis say little.", "The remaining notes are on the crystal's structure and ground state.", "The ground state's moments on plutonium are the spins alone, without the orbital moments that spin–orbit coupling brings. The real moments on plutonium, and their order, may be quite different, or they may vanish.", "The magnetic order is undecided, since the lowest states are too close to rank with confidence.", "The electrons with a U may settle in several states, and this is the lowest that a search found in this cell."]}, "run_times": {"this_property": ["r²SCAN+U single point with electric field gradients (21 atoms, 144 k-points, spin-polarised): 1.8 min on 16 vCPUs (AMD EPYC)."]}}